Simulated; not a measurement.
{"step": "HI* → H* + I*", "covered_by": "F*, 18 in the cell, or 14.5 a nm²", "face": "tetragonal WSi₂(112)", "about": "Part of a network of reactions for the thermal atomic layer deposition of WSi2 on itself. The slab was cut from the crystal at rev-vdW-DF2's lattice (a = 3.226, c = 7.858 Å), and is 8.4 Å thick, with its lowest 57% of atoms held and Si outermost. In rev-vdW-DF2 it had the lowest surface energy of 19 endings of 9 low-index faces that aren't polar, each in its smallest cell, at chemical potentials midway between those of the film's equilibria with its two neighbouring solids. In rev-vdW-DF2's tests of this slab with Cl, CO and an adatom, a finer k-mesh than the energies' moved an energy of adsorption by up to 0.005 eV (0.3%), a wider cell (where the site was the same) by 0.04 eV (2.4%), and more held layers by 0.09 eV (5.5%), where the percentages are of those energies' mean size. Its outer atoms shift off their symmetric places, in patterns that lie within 0.02 eV a cell of one another. The film is taken to be this form of the crystal, though it may grow in another, or be amorphous.", "method": "Plane-wave PAW DFT in our DFT code. rev-vdW-DF2 made the structures and vibrations, from starts that learned potentials proposed, and r²SCAN+rVV10, optB88-vdW and RPBE are single points on those structures. optB88-vdW is close kin to rev-vdW-DF2, so their agreement shows little. RPBE has no dispersion, so it binds large fragments too weakly, to the slab and to each other. A star marks what is adsorbed. Energies are electronic, with no zero-point energy unless they say so. PET-MAD ran with D3 dispersion. The slab is W24Si60, with its lowest 48 atoms held, in a cell of 1.24 nm² by 25 Å, with a dipole correction. Its k-mesh is 2×2 shifted for structures and 3×3 for energies, which are extrapolated from a Gaussian smearing of 0.2 eV. Each energy had a search for lower electronic states. rev-vdW-DF2's also tested for a magnet, and the other methods have spin only where it found one. In a bond or a structure the slab's atoms are marked (s) and the layer's (l), and z is from the slab's highest atom under the layer alone. Atoms count as bonded within 1.22 times the sum of their covalent radii plus 0.1 Å, and hollows of different stacking aren't told apart. Wavenumbers are with the slab held still, so by the reduced mass the stretch of a bond to one of its atoms is too low, by up to about half where that atom is much the lighter. The layer is held still too, so the stretch of a heavy atom's bond to one of its light atoms can be several times too low. The layer's copies are spectators, and whatever the equation names is added to them. Every structure has that same count, which stay whole on the slab but are arranged anew, and its energy is taken against the layer alone, as its own search arranged it, which needn't be the lowest way. What is added can squeeze the spectators into the rest of a small cell, which can cost more than on a wide face at this coverage. Only a metal atom that is added, bare or in a complex, may bond to spectators, and not if one of its ligands is their like. Any other bond to one counts as another species, and so as another step. Whether such a layer would form, or last at a process's temperature, isn't tested here. Each reactant and product is at its lowest found, in a cell of its own with the whole layer.", "the_layer_alone_in_rev-vdW-DF2": {"copies_by_their_bonds": {"F to 1 Si": 12, "F to 1 Si and 1 W": 4, "F to 2 Si": 2}, "it_rebuilds_the_face": "It moves atoms of the slab by up to about 1.5 Å."}, "search": "The learned potential PET-MAD began 18 scans and 40 guesses with the bonds half made, tried tops in 112 further arrangements of the spectators, and refined the lowest. DFT tried 2 of its lowest paths, and a lower one may exist. Moves between sites, of the spectators too, are taken to be faster than the step.", "known_errors": ["Against 15 barriers of small molecules on Ru, Rh, Ir and NiAl, derived from measurements (three are those of functionals that match molecular beams, one of them RPBE), the mean absolute error was 0.41 eV (46% of the mean size) in rev-vdW-DF2, 0.50 (55%) in r²SCAN+rVV10, 0.35 (39%) in optB88-vdW and 0.16 (18%) in RPBE. On average rev-vdW-DF2 put the 7 from the gas 0.56 eV (77%) too low, the 5 splittings on the surface 0.29 eV (31%) too low and the 3 recombinations 0.28 eV (22%) too high. In rev-vdW-DF2, 29 differences between them of over 0.2 eV (0.87 on average) were 58% off, and 86% had the right sign. So rev-vdW-DF2 missed our pass mark (0.2 eV and 25%, with differences under 50% off and 85% right in sign). RPBE met it. Trends between faces are barely tested. No measured case had a halogen, a precursor or a large ligand, or was on Mo or a silicide.", "That check is of clean faces. Among spectators only two values were checked, water's binding among O on Ru and CO's barrier to burning among O on Rh (with 0.44 of a layer, against the measured 0.5), and the mean absolute error was 0.18 eV (20% of the mean size) in rev-vdW-DF2, 0.33 (37%) in r²SCAN+rVV10, 0.18 (21%) in optB88-vdW and 0.27 (30%) in RPBE. These are too few for a pass.", "A lower arrangement may exist. A fragment that is no step's reactant has seldom had such a start.", "Of 161 random states and tops on covered faces, a search twice as long from another seed found one lower by over 0.1 eV for 29 (18%), by 1.12 eV at most, and only a higher one for 25. It found one for 1 of the 2 that had none.", "In 14 random cases with no spin in the narrower cells, VASP's r²SCAN+rVV10 gave the saddles' heights over their two ends within 0.008 eV of this program's on average (1.0% of their mean size), and 0.04 eV at worst."], "outcome": "The top is a saddle that was converged on DFT's forces, with a negative curvature along its mode. DFT relaxations from its two sides gave the structures before and after it. Those could stop at 0.05 eV/Å, so either may be a shelf and no true minimum.", "top_above_the_reactants_eV": {"covered": {"rev-vdW-DF2": 0.6, "r²SCAN+rVV10": 0.46, "optB88-vdW": 0.65, "RPBE": 1.31, "range": "0.85 eV, 113% of their mean size (0.19 eV without RPBE)"}, "clean": {"rev-vdW-DF2": 0.0, "r²SCAN+rVV10": -0.03, "optB88-vdW": 0.04, "RPBE": 0.08}}, "top_above_the_free_molecule_eV": {"covered": {"rev-vdW-DF2": 0.36, "r²SCAN+rVV10": 0.19, "optB88-vdW": 0.33, "RPBE": 1.38, "range": "1.19 eV, 211% of their mean size (0.17 eV without RPBE)", "signs": "agree"}, "clean": {"rev-vdW-DF2": -0.34, "r²SCAN+rVV10": -0.38, "optB88-vdW": -0.33, "RPBE": 0.11}}, "top_above_the_products_eV": {"covered": {"rev-vdW-DF2": 1.25, "r²SCAN+rVV10": 1.36, "optB88-vdW": 1.23, "RPBE": 1.44, "range": "0.21 eV, 16% of their mean size (0.13 eV without RPBE)"}, "clean": {"rev-vdW-DF2": 1.86, "r²SCAN+rVV10": 2.05, "optB88-vdW": 1.93, "RPBE": 1.95}}, "reaction_energy_eV": {"covered": {"rev-vdW-DF2": -0.65, "r²SCAN+rVV10": -0.9, "optB88-vdW": -0.59, "RPBE": -0.13, "range": "0.77 eV, 136% of their mean size (0.31 eV without RPBE)", "signs": "agree"}, "clean": {"rev-vdW-DF2": -1.86, "r²SCAN+rVV10": -2.08, "optB88-vdW": -1.89, "RPBE": -1.87}}, "rise_of_the_top_from_the_clean_face_eV": {"rev-vdW-DF2": 0.7, "r²SCAN+rVV10": 0.57, "optB88-vdW": 0.66, "RPBE": 1.27, "range": "0.70 eV, 88% of their mean size (0.13 eV without RPBE)", "signs": "agree"}, "rates": {"about": "By transition-state theory, at kT/h over the highest in free energy of the top and the two sides, with no tunnelling, diffusion or count of equivalent paths. Where two fragments meet, a constant is per site, and is to be multiplied by both coverages. The adsorbate's atoms vibrate harmonically on a rigid slab, with imaginary modes and those under 50 cm⁻¹ raised to that, which understates the entropy of what is loosely bound. They leave out the layer's own vibrations and the entropy of its arrangements.", "°C": [200, 300, 400], "forward": {"rev-vdW-DF2_zero_point_change_to_the_top_eV": -0.03, "rev-vdW-DF2_prefactor_over_the_top_at_300_°C_per_s": "5.1e+11", "log10_rate_constant_per_s": {"rev-vdW-DF2": [5.6, 6.7, 7.4], "r²SCAN+rVV10": [7.1, 7.9, 8.4], "optB88-vdW": [5.1, 6.2, 7.0], "RPBE": [-2.0, 0.4, 2.1], "range": [9.1, 7.5, 6.3], "range_without_RPBE": [2.0, 1.7, 1.4]}}, "backward": {"rev-vdW-DF2_zero_point_change_to_the_top_eV": -0.07, "rev-vdW-DF2_prefactor_over_the_top_at_300_°C_per_s": "1.0e+13", "log10_rate_constant_per_s": {"rev-vdW-DF2": [0.4, 2.6, 4.2], "r²SCAN+rVV10": [-0.7, 1.7, 3.5], "optB88-vdW": [0.6, 2.8, 4.4], "RPBE": [-1.7, 1.0, 2.8], "range": [2.3, 1.8, 1.6], "range_without_RPBE": [1.3, 1.1, 0.9]}}, "from_the_gas": {"about": "Of an ideal gas that is trapped at every collision, and then either leaves or takes this step, on 15 sites a nm². It assumes a free way to where the path begins, which may be a ready hole in the layer, so the real chance may be orders of magnitude lower.", "collisions_per_site_and_s_at_10_Pa": [7100.0, 6500.0, 6000.0], "log10_chance_per_collision_if_the_way_in_is_free": {"rev-vdW-DF2": [-6.5, -5.7, -5.2], "r²SCAN+rVV10": [-4.6, -4.2, -3.9], "optB88-vdW": [-6.2, -5.5, -4.9], "RPBE": [-17.4, -14.7, -12.8], "range": [12.8, 10.5, 8.9], "range_without_RPBE": [1.9, 1.5, 1.3]}}}, "in_rev-vdW-DF2": {"apart": {"HI*": "it lies clear of the slab", "H*": "H to 1 Si and 1 W", "I*": "I to 1 Si"}, "along_the_path": {"before": {"eV_against_the_top_on_the_structures_mesh": -0.6, "parting_I1–H2_Å": 1.63, "bonded": "it lies clear of the slab"}, "top": {"eV_against_the_top_on_the_structures_mesh": 0.0, "parting_I1–H2_Å": 2.04, "bonded": "I to 1 Si; H to 1 Si"}, "after": {"eV_against_the_top_on_the_structures_mesh": -1.12, "parting_I1–H2_Å": 3.12, "bonded": "I to 1 Si; H to 1 Si and 1 W"}}, "at_the_top": {"bonds_to_the_slab_Å": {"I1–Si(s)": [3.03], "H2–Si(s)": [1.67]}, "own_bonds_Å": {"I1–H2": 2.04}, "bader_charge_e": -0.36, "bader_charges_e": {"I1": -0.1, "H2": -0.26}, "work_function_eV": {"the_layer_alone": 6.47, "with_it": 6.44}, "wavenumbers_cm-1": "743i 55 66 98 759 1293", "to_the_nearest_spectators_Å": ["I1–F(l) 3.13", "I1–F(l) 3.20", "I1–F(l) 3.26"], "structure_Å": "I1 0.00 0.00 1.48; H2 -0.37 1.02 -0.24; Si(s) 0.65 0.48 -1.44; F(l) 1.89 1.78 -0.28; F(l) -2.54 0.65 -0.35; F(l) 0.89 -2.52 -0.39"}}, "doubts": ["Some of these results are doubtful; see the notes after them."], "notes_on_the_results": {"doubts": ["HI*, with the layer, moves an atom of the slab by about 1.49 Å, so it doesn't simply lie on the face as that was cut.", "In rev-vdW-DF2 4 of 5 starts of HI* on the clean face didn't stay as they were. The lowest of those became H* + I*, 1.79 eV below the given state, which may be short-lived.", "H*, with the layer, moves an atom of the slab by about 1.73 Å, so it doesn't simply lie on the face as that was cut.", "I*, with the layer, moves an atom of the slab by about 1.53 Å, so it doesn't simply lie on the face as that was cut.", "In rev-vdW-DF2 2 of 4 starts of I* didn't stay as they were. The lowest of those moved an atom of the surface by 2.1 Å, 0.33 eV below the given state, which may be short-lived.", "The top, with the layer, moves an atom of the slab by about 2.04 Å, so it doesn't simply lie on the face as that was cut."]}, "run_times": ["a search for a fragment's layers with the learned potential PET-MAD (113 atoms): 4,293 s on 16 vCPUs (AMD EPYC).", "anneals by molecular dynamics, and relaxations with a learned potential, and not DFT (102 atoms): 101 s on one shared H100.", "relaxations with a learned potential, and not DFT (102 atoms): 2 s on one shared H100.", "rev-vdW-DF2 relaxation of a slab in our DFT code, 5 runs (102 atoms): 96 to 363 s each on 16 vCPUs (AMD EPYC, Intel Xeon).", "rev-vdW-DF2 single point on a slab in our DFT code, with a search for lower electronic states, 3 runs (102 to 104 atoms): 22 to 266 s each on 16 vCPUs (AMD EPYC).", "a search for a fragment's poses with the learned potential PET-MAD (86 atoms): 104 s on 16 vCPUs (AMD EPYC).", "a search for a step's saddles with the learned potential PET-MAD, 2 runs (86 to 104 atoms): 1,264 to 1,824 s each on 16 vCPUs (AMD EPYC).", "a search for a fragment's poses among spectators with the learned potential PET-MAD (104 atoms): 829 s on 16 vCPUs (AMD EPYC).", "rev-vdW-DF2 search for a saddle and its ends in our DFT code, with the learned potential PET-MAD choosing the steps (104 atoms): 720 s on 16 vCPUs (AMD EPYC).", "r²SCAN+rVV10 single point on a slab in our DFT code, with a search for lower electronic states, 2 runs (102 to 104 atoms): 133 to 190 s each on 16 vCPUs (AMD EPYC).", "optB88-vdW single point on a slab in our DFT code, with a search for lower electronic states, 2 runs (102 to 104 atoms): 65 to 109 s each on 16 vCPUs (AMD EPYC, Intel Xeon).", "RPBE single point on a slab in our DFT code, with a search for lower electronic states, 2 runs (102 to 104 atoms): 25 to 36 s each on 16 vCPUs (AMD EPYC, Intel Xeon).", "rev-vdW-DF2 force constants of an adsorbate by finite differences in our DFT code (104 atoms): 170 s on 16 vCPUs (AMD EPYC)."]}